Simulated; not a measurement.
{"series": "XPS lines: Interstitials at interface 1, in a stack of amorphous Ta₂O₅ between TiN(001) electrodes with 5.2 more O per nm², by the element", "what_changes": "the element. The atom with the hole differs too, as each member says", "about": "These values are gathered from the members' own records, and the series may have further members that aren't given here. A pair of members is compared in the methods that have both. The methods disagree on it if two put it in opposite orders, each by more than any stated margin, and it's otherwise too close to tell if one is within that margin. Signs are counted likewise. A percentage is null where the mean size is within the margin. Agreement between methods doesn't show that they're right.", "quantities": [{"quantity": "the change that the defect makes in an atom's O 1s binding energy, in eV", "methods_and_checks": ["XPS binding energies by ΔSCF in VASP 6.6.1, with plane waves to 420 eV and PAW potentials, in the meta-GGA r²SCAN, the meta-GGA LAK and the GGA PBEsol, each self-consistent. A binding energy is the total energy with one core electron taken from one atom, less the ground state's, with the atoms held. The valence electrons relax about the hole. The hole is spherical and has no spin, and the other core electrons are frozen, so there are no multiplets, spin–orbit splittings, satellites or widths. The structures were relaxed beforehand in our DFT code's r²SCAN. The runs have the one k-point (¼, ¼, 0), 0.2 eV of Gaussian smearing and no spin. The electron goes to the Fermi level, so the cell stays neutral. The hole's periodic images are removed by this study's own model of a Gaussian charge between grounded plates, with the oxide's calculated optical permittivity. The metal's electrons screen the hole, partly on its own atom, whose gain is counted in the bands within about 1 eV of the Fermi level. Holes are made only in the metal and within about 5.5 Å of it, since in so small a cell a further one and its images can pull the oxide's conduction band down to the Fermi level. The defect has the lowest form that a search found near its site, from starts that were built by rule or proposed by learned potentials. It's named as it was built, and its bonds show what it became. Only a few of the added and near atoms have a hole. Most near ones were picked for a bond to an added atom or for the largest change of their potential in our DFT code, so they aren't typical. The Fermi level sets its charge. Its own images are removed by that model too, with the static permittivity and a charge that is fitted to the far atoms' levels. Each binding energy is calculated as a difference from the same line in a gas, and put on an absolute scale by the measured O 1s at 539.9 eV in H₂O (as given in Huang, J. Chem. Theory Comput., 20, 7990, 2024). A shift uses no measured value. Against measurements, this study's HSE06 values (r²SCAN's at metals) were off on average by 0.32 eV (28.4%) in 55 shifts of atoms at interfaces or defects (with the right sign in 50 of the 51 of 0.3 eV or more), 0.33 eV (12.1%) in 16 shifts between layers (with the right sign in 16 of the 16 of 0.3 eV or more) and 0.42 eV (42% of a typical shift of 1 eV) in 38 lines counted from another element's or from a metal's Fermi level. Our marks are 25% with nine right signs in ten for each of the first two groups, and 0.5 eV for the third. By those, the first misses. Without GeO₂'s values, whose miss led us to change Ge's PAW file, the first group was 0.29 eV (26.6%) off, and the first misses. 49 more measured values have no calculated one. A measured peak's assignment to a bonding is itself often inferred, and some were measured on another shell, as Ga's and Ge's 3d. Of the shifts in the first two groups, O's 12 were 0.50 eV (32.1%) off. As a test of the frozen core, HSE06's shifts between gas molecules were set against all-electron ΔSCF in PySCF: O 1s was, on average over 15 shifts, 0.02 eV (1%) off. Each value is one atom's, in one small model, and atoms of one bonding differ by a few tenths of an eV in a glass. The core is frozen but for the hole."], "members": [{"member": "interstitial H, 2.4 Å into the amorphous Ta₂O₅ from the electrode's outer plane at interface 1: O264, bonded to the added H, with bonds to one H, one Ta and one Ti", "r²SCAN": 1.82, "LAK": 1.94, "PBEsol": 1.66}, {"member": "interstitial H, 2.4 Å into the amorphous Ta₂O₅ from the electrode's outer plane at interface 1: O271, 3.5 Å from the defect's centre, with bonds to one Ta and one Ti", "r²SCAN": 0.35, "LAK": 0.37, "PBEsol": 0.32}, {"member": "interstitial O, 1.8 Å into the amorphous Ta₂O₅ from the electrode's outer plane at interface 1: O181, 2.5 Å from the defect's centre, with bonds to two Ta", "note": "With the defect, 7 bonds beyond the defect's own atoms have formed or broken, so the changes include a rearrangement of the stack.", "r²SCAN": -0.54, "LAK": -0.57, "PBEsol": -0.51}], "agreement": {"margin": 0.1, "all methods": {"on_each_member's_sign": {"agree": 3, "disagree": 0}, "on_each_pair's_order": {"agree": 3, "disagree": 0}}, "LAK against r²SCAN": {"on_each_member's_sign": {"agree": 3, "disagree": 0}, "on_each_pair's_order": {"agree": 3, "disagree": 0}, "mean_difference": 0.0367, "mean_absolute_difference_as_percent_of_the_mean_size": 6.3, "mean_absolute_difference_in_changes_between_members_as_percent_of_their_mean_size": 6.4}, "PBEsol against r²SCAN": {"on_each_member's_sign": {"agree": 3, "disagree": 0}, "on_each_pair's_order": {"agree": 3, "disagree": 0}, "mean_difference": -0.0533, "mean_absolute_difference_as_percent_of_the_mean_size": 8.1, "mean_absolute_difference_in_changes_between_members_as_percent_of_their_mean_size": 8.1}}}]}